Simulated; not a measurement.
{"formula": "Y2IrPd3Ge4", "space_group": "P-4m2", "property": "optical response and colour of a metal", "method": {"name": "r²SCAN", "program": "dft", "known_error": "In our tests on 21 metals, its reflectance near 633 nm missed the measured one by 4 percentage points in the median, but by 19 to 28 in copper, TiN and AuAl₂, and in an earlier test by 38 in VN."}, "notes": ["The spectrum is that of independent particles, without local fields or spin–orbit coupling. The free electrons' damping isn't calculated, but taken as 0.1 eV. The transitions between bands are smeared by 0.1 eV, and their lifetimes, which would smooth peaks and dips, are left out.", "A reflectance is a flat surface's at normal incidence, and the colour is that of its mirror reflection in daylight. They and ε are means over polarisations. The film is free-standing and has that mean ε, and the sunlight is AM1.5G. The sphere is far smaller than the wavelength, and a value for a range is a mean over photon energy.", "The lowest plasmon is taken as the first energy at which ε₁ rises through zero with an ε₂ under 2, or under 5 if that zero is sharp. The strongest peak of energy loss can lie far higher. Over 8 eV ε₁ often grazes zero, so the plasmon can be many eV wide, and another zero could have counted. Its energy hasn't been tested against measurement."], "structure": {"cell": {"a": 4.113, "c": 10.659}, "sites": [["Y", "2g", 0, 0.5, 0.2449], ["Ir", "1a", 0, 0, 0], ["Pd", "1b", 0.5, 0.5, 0], ["Pd", "2g", 0, 0.5, 0.6393], ["Ge", "1c", 0.5, 0.5, 0.5], ["Ge", "1d", 0, 0, 0.5], ["Ge", "2g", 0, 0.5, 0.8664]], "relaxed_in": "r²SCAN", "starting_structure": "a calculated one from the Alexandria database"}, "values": {"unscreened_plasma_energy_of_free_electrons_eV": 4.64, "least_unscreened_plasma_energy_over_polarisations_eV": 4.27, "polarisation_of_plasmon_and_onset": "across c", "lowest_plasmon_eV": 15.54, "interband_onset_eV": null, "reflectance_percent": {"450 nm": 45, "550 nm": 49, "633 nm": 59, "650 nm": 60}, "permittivity_at_633_nm": {"ε1": -6.6, "ε2": 14}, "interband_ε2": {"0.5 eV": 42, "0.75 eV": 26, "1 eV": 26, "1.25 eV": 25, "1.5 eV": 26, "2 eV": 13, "3 eV": 9.3, "5 eV": 7.8}, "plasmonic_quality_−ε1/ε2_at_633_nm": 0.47, "colour_CIELAB": {"L*": 76, "a*": 4, "b*": 6, "C*": 7}, "sunlight_absorbed_by_an_opaque_piece_percent": 42, "daylight_through_a_10_nm_film_percent": 34, "width_of_hyperbolic_range_eV": 0.0, "absorption_of_a_small_sphere_in_water_um2_per_um3": {"400 to 700 nm": 21, "700 to 1350 nm": 5.7}, "mean_interband_ε2_from_800_to_2500_nm": 27}, "ground_state": {"method": "r²SCAN", "program": "dft", "energy_above_hull_meV_per_atom": 46, "magnetic_order": "none"}, "notes_on_the_results": {"notes": ["The free electrons' plasma energy is 4.64 eV (4.8 across c and 4.3 along c). The plasmon is given for light polarised across c, where the crystal conducts best. That polarisation's ε₁ first rises through zero at 3.57 eV, but with an ε₂ of 7.6 that is too damped to count as a plasmon. The lowest zero that is sharp, or has little loss, is the plasmon at 15.54 eV.", "For light polarised across c, the ε₂ of the transitions between bands is already over 1 at 0.3 eV, the lowest energy that is looked at, so no onset is given. A clear window, in which it stays under 1 just above the plasmon, is looked for only where the plasmon lies under 5 eV.", "At 633 nm, by axis, ε is −8.6 + 15i across c and −2.5 + 12i along c. Depending on the polarisation, it reflects 63% across c and 50% along c, a contrast of 13 points.", "The absorption of a small sphere of it in water has no strong, clear peak between 0.5 and 5 eV, but rises to 54 μm² per μm³ by 5 eV. The sphere's plasmon needs ε₁ near −3.5 and a small ε₂.", "From 4.49 eV to 6.75 eV, ε₁ is negative for one polarisation and positive for another, and that is the widest of several such stretches. But to count as hyperbolic it has to be larger in size than ε₂ in both, and no such range is 0.05 eV wide. Within that stretch it comes nearest at 5.40 eV, where ε is 1.7 + 7.1i across c and −2.7 + 9.1i along c.", "The remaining notes are on the crystal's structure and ground state.", "Another structure of this formula, one built by analogy with a form of La₂IrPd₃Ge₄, in space group P4mm, lies 18 meV per atom below the crystal."]}, "run_times": {"this_property": ["r²SCAN single point with independent-particle optics (10 atoms, 324 k-points, 162-point k-mesh for the optics, 161 bands, k·p interpolation between the k-points): 3.2 min on 4 vCPUs (Intel Xeon)."]}}